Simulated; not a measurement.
{"material": "amorphous SiO₂/largely crystalline HfO₂ with an oxide layer of 50% Lu and 50% Pa", "family": "dipole layers between amorphous silica and largely crystalline hafnia", "design": {"dopant": "Lu", "codopant": "Pa", "share": 50}, "added_cations_1e14_per_cm2": {"Lu": 3.63, "Pa": 3.63}, "method": "Learned potentials made this structure. NEP89 quenched the two films, and PET-MAD relaxed them, and then, with every mass set to 25 u, melted the middle of the stack at 5000 K, held it at 3200 K for 4.5 ps, cooled it to 1400 K in 9 ps and then to 100 K, and relaxed it. r²SCAN at 500 eV (PAW, Γ point, dipole correction) then relaxed it for up to 12 steps, towards 0.12 eV/Å. Atoms tagged 0 stayed where the potentials put them, and those tagged 2 moved as one body. The undoped stacks' and crystalline oxides' values were calculated beforehand in the DFT code, with the same PAW files. A threshold shift is the vacuum step of a blank, which is the same stack with a layer of HfO₂, less this stack's.", "check_against_measurements": "This method missed its check: for six elements, differences between mean shifts were 0.32 V off, where 0.25 was allowed and predicting no change gives 0.44. That supports a large change's direction, and not its size. The other quantities are unchecked. No measured shift was compared for Lu. No measured shift was compared for Pa.", "limits": "There is no silicon channel, gate metal or fixed charge, and the layer was put at the interface by hand. The potentials have no explicit long-range electrostatics. PET-MAD's energies favour large dipoles more than r²SCAN's do, so it probably exaggerates differences between layers. The slab's free faces can set its gap. The melt's height is fixed by an assumed volume for each oxide, which the added thickness mostly repeats.", "note": "This is one small glass. Its step scatters from glass to glass by 0.6 to 1.2 V, depending on the layer, so only the mean of many is a prediction. A state's shares are as the DFT code divides it among the atoms, and another division would give other shares.", "zero_of_the_shifts": "The blank only adds HfO₂ to HfO₂, which should shift nothing, yet its vacuum step lies 0.26 ± 0.05 V from that of the stack with no layer, for an unknown cause. So the zero of these shifts is unsure by about that much, and those from the blank were mostly more negative than the measured ones.", "threshold_shift_of_all_cells_V": {"mean": 0.011, "standard_error": 0.061, "cells": 128, "mean_from_the_stack_with_no_layer": 0.276}, "r2SCAN": {"vacuum_step_hafnia_less_silica_eV": -1.694, "slab_gap_eV": 2.586, "highest_filled_state_shares": {"Si": 0.03, "O": 0.9, "Hf": 0.0, "Pa": 0.0, "Lu": 0.07}, "lowest_empty_state_shares": {"Si": 0.0, "O": 0.15, "Hf": 0.03, "Pa": 0.82, "Lu": 0.0}, "threshold_shift_V": 0.447, "largest_force_left_eV_per_angstrom": 0.115, "dopants": {"Lu": {"effective_coordination_number": 4.85, "oxygen_bond_angstrom": 2.181, "share_of_its_oxygens_on_Si": 0.44, "share_of_its_oxygens_on_Hf": 0.39}, "Pa": {"effective_coordination_number": 5.35, "oxygen_bond_angstrom": 2.183, "share_of_its_oxygens_on_Si": 0.14, "share_of_its_oxygens_on_Hf": 0.64}}, "Si_O_Si_bridges": 44, "oxygens_on_one_Si": 8, "O_O_bonds": 0}, "structure_from_the_learned_potentials": {"cell_angstrom": [10.5, 10.5, 29.0], "elements": "Si O O O O O O Si O Si O O Si O Si Si O O O O O O O Si O Si Si Si O Si O O Si O Si O O O Si Si O O O O O O Si Si O O O O O O Si Si O O O O O Si Si O O O O Si O Si O Si Hf O O Hf O O Hf Hf Hf O O Hf O O Hf O O O O O O Hf Hf O O Hf O O O O O O O O Hf O O Hf O O Hf Hf O O Hf O O O O O O Hf O Hf O O O Hf O O O Hf Hf Hf Hf O O O O O Hf Hf O Pa O Lu Pa O Lu O O O O O Lu O Pa O O O Lu Pa O O O O", "tags": "111010101010111010011001010101100011111010010110000111001101001101000001211112221112221121212212111211121112221221221211222121111212212121212222111111111111111111111111", "positions_angstrom": [[8.711, 3.222, 10.908], [0.134, 9.154, 11.489], [8.186, 3.065, 12.431], [4.388, 4.452, 5.964], [4.186, 2.266, 12.199], [7.135, 4.186, 5.897], [3.86, 0.278, 13.815], [8.097, 5.47, 6.273], [10.174, 0.104, 15.9], [2.338, 1.19, 5.709], [6.379, 0.968, 9.711], [5.652, 2.505, 7.342], [5.56, 7.44, 9.534], [6.902, 6.517, 9.818], [2.949, 5.952, 10.643], [0.326, 8.301, 8.334], [5.934, 0.294, 12.185], [5.387, 7.601, 7.942], [7.51, 8.94, 6.876], [8.284, 0.153, 13.792], [2.096, 9.049, 14.446], [2.685, 3.723, 7.677], [7.8, 0.941, 7.466], [0.854, 3.904, 10.27], [9.202, 10.196, 5.32], [5.039, 1.268, 13.145], [0.176, 9.542, 5.652], [2.34, 10.254, 13.359], [9.549, 5.746, 5.572], [3.284, 3.061, 11.158], [2.156, 7.136, 11.489], [5.148, 8.707, 5.68], [6.307, 1.23, 8.114], [0.181, 9.492, 7.266], [1.628, 8.622, 11.025], [9.393, 1.788, 10.726], [9.533, 8.164, 9.356], [2.531, 9.721, 11.819], [7.322, 5.15, 9.009], [5.132, 10.328, 5.937], [9.903, 4.363, 10.753], [1.743, 5.409, 5.737], [5.978, 4.854, 8.178], [3.742, 4.639, 11.242], [0.517, 6.892, 7.544], [3.335, 2.262, 9.685], [8.645, 7.238, 13.6], [0.481, 6.482, 5.97], [0.49, 7.967, 5.184], [2.345, 2.781, 5.251], [3.814, 0.568, 5.391], [5.723, 8.882, 10.273], [1.574, 8.622, 9.378], [4.154, 6.772, 9.955], [2.765, 4.144, 6.106], [6.256, 7.944, 6.612], [7.566, 3.856, 9.936], [8.872, 7.415, 11.981], [8.501, 5.274, 7.848], [1.72, 5.232, 9.837], [6.557, 0.323, 5.274], [7.849, 10.387, 6.205], [6.516, 10.217, 10.779], [8.066, 9.74, 10.96], [1.267, 0.123, 5.079], [0.849, 2.793, 9.08], [5.297, 0.058, 7.562], [2.272, 2.344, 8.422], [1.971, 1.234, 7.292], [5.749, 4.013, 6.788], [7.004, 6.656, 5.993], [9.2, 8.577, 10.911], [9.799, 2.162, 23.485], [4.389, 0.382, 20.043], [4.391, 3.844, 19.727], [0.284, 5.62, 19.73], [9.68, 7.414, 19.964], [3.401, 3.911, 23.912], [1.959, 7.41, 22.39], [4.55, 5.659, 23.478], [2.924, 0.337, 18.513], [7.364, 7.501, 16.544], [6.938, 7.371, 20.189], [9.797, 5.661, 23.494], [5.799, 5.66, 21.893], [5.841, 0.409, 23.86], [0.295, 2.235, 19.78], [1.641, 3.92, 20.162], [8.649, 7.412, 23.921], [1.701, 5.783, 18.204], [8.653, 0.418, 23.92], [9.708, 0.392, 19.898], [8.65, 3.91, 23.916], [4.548, 9.157, 23.484], [0.262, 9.109, 19.735], [0.549, 9.155, 21.909], [4.414, 7.434, 20.098], [8.186, 3.921, 18.441], [7.786, 0.85, 16.557], [0.592, 3.913, 23.858], [6.925, 3.943, 20.224], [9.528, 2.261, 18.079], [1.692, 2.058, 18.283], [3.077, 9.158, 22.096], [6.822, 5.605, 18.268], [8.864, 5.741, 14.04], [6.002, 2.014, 16.384], [8.328, 2.163, 22.096], [0.593, 0.411, 23.859], [7.214, 7.412, 22.387], [1.557, 8.89, 18.104], [3.401, 7.409, 23.911], [9.8, 9.161, 23.496], [5.55, 5.637, 19.827], [8.327, 9.164, 22.109], [3.073, 5.66, 22.095], [8.199, 0.424, 18.522], [0.556, 2.16, 21.903], [6.873, 2.155, 18.403], [6.949, 0.448, 20.274], [0.547, 5.664, 21.907], [3.08, 2.158, 22.102], [5.842, 3.916, 23.859], [5.501, 2.102, 19.845], [3.402, 0.408, 23.915], [5.545, 9.18, 19.813], [4.692, 3.838, 16.503], [1.707, 0.286, 20.176], [9.621, 3.909, 19.994], [7.215, 0.413, 22.392], [9.339, 5.656, 18.173], [8.326, 5.663, 22.106], [5.841, 7.406, 23.855], [8.143, 7.4, 18.469], [7.212, 3.913, 22.387], [2.974, 7.396, 18.669], [4.548, 2.16, 23.491], [4.277, 5.87, 18.148], [5.802, 2.166, 21.908], [4.188, 7.29, 15.933], [0.591, 7.412, 23.868], [5.802, 9.156, 21.902], [1.963, 3.909, 22.386], [1.964, 0.409, 22.388], [4.106, 9.132, 18.133], [0.73, 1.846, 15.91], [9.406, 9.073, 17.984], [3.918, 9.369, 15.741], [3.056, 3.91, 17.917], [1.681, 3.157, 11.498], [7.976, 3.947, 14.298], [2.401, 0.313, 16.486], [9.825, 2.642, 14.628], [1.891, 3.585, 16.15], [7.178, 7.943, 13.907], [6.126, 5.155, 14.357], [0.587, 8.815, 16.0], [5.666, 10.426, 15.798], [5.741, 5.886, 16.101], [6.937, 9.271, 18.397], [5.838, 2.077, 14.307], [1.708, 7.425, 20.258], [9.69, 1.32, 12.77], [7.677, 9.514, 15.303], [4.377, 1.765, 17.927], [1.23, 0.908, 13.58], [7.393, 3.663, 16.416], [9.599, 8.173, 14.622]]}, "structure_after_r2SCAN": {"cell_angstrom": [10.5, 10.5, 29.0], "elements": "Si O O O O O O Si O Si O O Si O Si Si O O O O O O O Si O Si Si Si O Si O O Si O Si O O O Si Si O O O O O O Si Si O O O O O O Si Si O O O O O Si Si O O O O Si O Si O Si Hf O O Hf O O Hf Hf Hf O O Hf O O Hf O O O O O O Hf Hf O O Hf O O O O O O O O Hf O O Hf O O Hf Hf O O Hf O O O O O O Hf O Hf O O O Hf O O O Hf Hf Hf Hf O O O O O Hf Hf O Pa O Lu Pa O Lu O O O O O Lu O Pa O O O Lu Pa O O O O", "tags": "111010101010111010011001010101100011111010010110000111001101001101000001211112221112221121212212111211121112221221221211222121111212212121212222111111111111111111111111", "positions_angstrom": [[8.691, 2.999, 10.794], [0.102, 9.085, 11.47], [8.033, 2.659, 12.234], [4.388, 4.452, 5.964], [4.22, 2.206, 12.151], [7.135, 4.186, 5.897], [3.791, 0.2, 13.732], [8.097, 5.47, 6.273], [10.048, -0.408, 15.746], [2.338, 1.19, 5.709], [6.401, 0.902, 9.703], [5.652, 2.505, 7.342], [5.544, 7.346, 9.517], [6.889, 6.437, 9.837], [2.925, 5.9, 10.644], [0.326, 8.301, 8.334], [5.87, 0.127, 12.108], [5.387, 7.601, 7.942], [7.51, 8.94, 6.876], [8.232, -0.274, 13.648], [2.166, 8.746, 14.123], [2.685, 3.723, 7.677], [7.8, 0.941, 7.466], [0.833, 3.819, 10.322], [9.202, 10.196, 5.32], [5.003, 1.116, 13.038], [0.176, 9.542, 5.652], [2.328, 10.113, 13.238], [9.549, 5.746, 5.572], [3.294, 3.017, 11.142], [2.16, 7.119, 11.474], [5.148, 8.707, 5.68], [6.307, 1.23, 8.114], [0.181, 9.492, 7.266], [1.616, 8.58, 10.978], [9.42, 1.601, 10.534], [9.515, 8.134, 9.304], [2.518, 9.744, 11.659], [7.335, 5.093, 9.002], [5.132, 10.328, 5.937], [9.86, 4.171, 10.828], [1.743, 5.409, 5.737], [5.978, 4.854, 8.178], [3.722, 4.601, 11.264], [0.517, 6.892, 7.544], [3.354, 2.248, 9.664], [8.638, 6.848, 13.39], [0.481, 6.482, 5.97], [0.49, 7.967, 5.184], [2.345, 2.781, 5.251], [3.814, 0.568, 5.391], [5.722, 8.784, 10.25], [1.574, 8.595, 9.352], [4.124, 6.689, 9.911], [2.765, 4.144, 6.106], [6.256, 7.944, 6.612], [7.589, 3.737, 9.836], [8.928, 7.196, 11.808], [8.501, 5.274, 7.848], [1.653, 5.183, 9.91], [6.557, 0.323, 5.274], [7.849, 10.387, 6.205], [6.51, 10.114, 10.717], [8.069, 9.644, 10.955], [1.267, 0.123, 5.079], [0.853, 2.772, 9.082], [5.297, 0.058, 7.562], [2.272, 2.344, 8.422], [1.971, 1.234, 7.292], [5.749, 4.013, 6.788], [7.004, 6.656, 5.993], [9.188, 8.462, 10.86], [9.667, 1.653, 23.249], [4.247, -0.103, 19.851], [4.268, 3.324, 19.544], [0.172, 5.151, 19.493], [9.548, 6.908, 19.754], [3.269, 3.402, 23.675], [1.827, 6.9, 22.154], [4.418, 5.15, 23.242], [2.788, -0.152, 18.304], [7.165, 6.986, 16.341], [6.806, 6.882, 19.964], [9.665, 5.152, 23.257], [5.667, 5.151, 21.657], [5.709, -0.1, 23.623], [0.162, 1.748, 19.555], [1.535, 3.409, 19.908], [8.517, 6.903, 23.684], [1.584, 5.257, 17.973], [8.521, -0.091, 23.684], [9.591, -0.069, 19.686], [8.518, 3.401, 23.679], [4.416, 8.648, 23.247], [0.138, 8.598, 19.504], [0.417, 8.646, 21.672], [4.282, 6.934, 19.791], [8.06, 3.456, 18.232], [7.699, 0.406, 16.389], [0.46, 3.404, 23.622], [6.807, 3.464, 20.005], [9.443, 1.814, 17.818], [1.554, 1.549, 18.054], [2.945, 8.649, 21.86], [6.675, 5.128, 18.058], [8.762, 5.308, 13.687], [5.921, 1.562, 16.225], [8.196, 1.653, 21.86], [0.461, -0.098, 23.622], [7.082, 6.902, 22.15], [1.4, 8.36, 17.858], [3.269, 6.9, 23.674], [9.668, 8.652, 23.259], [5.406, 5.123, 19.619], [8.195, 8.654, 21.873], [2.941, 5.151, 21.858], [8.072, -0.09, 18.342], [0.424, 1.651, 21.666], [6.767, 1.683, 18.216], [6.815, -0.055, 20.051], [0.415, 5.155, 21.67], [2.948, 1.649, 21.865], [5.71, 3.407, 23.622], [5.369, 1.594, 19.633], [3.27, -0.102, 23.678], [5.396, 8.69, 19.58], [4.57, 3.358, 16.325], [1.577, -0.241, 19.948], [9.505, 3.421, 19.774], [7.083, -0.097, 22.156], [9.21, 5.176, 17.958], [8.194, 5.154, 21.869], [5.709, 6.897, 23.618], [8.008, 6.921, 18.252], [7.08, 3.404, 22.15], [2.877, 6.894, 18.321], [4.416, 1.65, 23.254], [4.136, 5.277, 17.952], [5.67, 1.657, 21.672], [3.855, 6.875, 16.004], [0.459, 6.903, 23.632], [5.67, 8.646, 21.665], [1.831, 3.4, 22.149], [1.832, -0.101, 22.151], [3.984, 8.706, 17.926], [0.46, 1.425, 15.785], [9.224, 8.611, 17.852], [3.864, 8.966, 15.571], [2.905, 3.383, 17.744], [1.701, 3.066, 11.512], [7.807, 3.543, 14.101], [2.251, -0.244, 16.278], [9.623, 2.213, 14.454], [1.717, 3.082, 16.002], [7.2, 7.602, 13.709], [6.0, 4.844, 14.251], [0.687, 8.42, 15.695], [5.623, 10.014, 15.538], [5.544, 5.418, 16.012], [6.772, 8.798, 18.156], [5.884, 1.845, 14.185], [1.599, 6.92, 19.989], [9.577, 0.913, 12.543], [7.675, 9.084, 15.149], [4.239, 1.284, 17.73], [1.112, 0.628, 13.549], [7.274, 3.251, 16.247], [9.6, 7.694, 14.464]]}, "run_times": ["melt and quench of 2 cells with the learned potential PET-MAD, 64 runs (168 atoms): 2,762 to 5,632 s each on 4 vCPUs (AMD EPYC, Intel Xeon).", "r²SCAN relaxation, 128 runs (168 atoms): 359 to 2,607 s each on 16 vCPUs (AMD EPYC, Intel Xeon).", "HSE06 single point, 4 runs (168 atoms): 468 to 1,078 s each on 16 vCPUs (AMD EPYC, Intel Xeon)."]}